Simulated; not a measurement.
{"formula": "Sc3ZnIn", "space_group": "Cmcm", "property": "plasma frequency and Fermi velocity", "method": {"name": "r²SCAN", "program": "The DFT code and BoltzTraP2 26.3.1", "known_error": "In our tests on 28 metals, its plasma frequencies missed the measured ones by 13% in the median and were mostly too high, most of all in the magnets Fe and FeSn, at 1.7 and 2.6 times the measured."}, "notes": ["BoltzTraP2 interpolated the bands from 1130 irreducible k-points. The sums over the Fermi surface are at 300 K, without spin–orbit coupling. The plasma frequency is Drude's, unscreened. All electrons are taken to have one mean free path λ, which isn't calculated. Correlations that make electrons heavier are left out.", "These are the figures of the magnetic order that is given, and can change much with that order.", "The remaining notes are on the crystal's structure and ground state.", "r²SCAN can give a metal moments that are too large, or that the real one lacks, and can choose the wrong order."], "structure": {"cell": {"a": 4.893, "b": 17.934, "c": 4.893}, "sites": [["Sc", "4c", 0, 0.0576, 0.25], ["Sc", "4c", 0, 0.2497, 0.25], ["Sc", "4c", 0, 0.4414, 0.25], ["Zn", "4c", 0, 0.6489, 0.25], ["In", "4c", 0, 0.8477, 0.25]], "relaxed_in": "r²SCAN", "starting_structure": "a calculated one from the Alexandria database"}, "values": {"plasma_frequency_eV": 2.88, "rms_fermi_velocity_1e5_m_per_s": 3.71, "resistivity_times_mean_free_path_1e-16_ohm_m2": 24.0, "lowest_plasma_frequency_eV": 1.42, "highest_plasma_frequency_eV": 3.43, "resistivity_times_mean_free_path_along_best_axis_1e-16_ohm_m2": 17.5, "resistivity_times_mean_free_path_along_worst_axis_1e-16_ohm_m2": 75.1, "spin_polarisation_of_current_percent": -17}, "ground_state": {"method": "r²SCAN", "program": "dft", "energy_above_hull_meV_per_atom": 75, "magnetic_order": "ferromagnetic"}, "notes_on_the_results": {"notes": ["The plasma frequency is 3.43 eV along c, 3.34 along a and 1.42 along b, with a root mean square of 2.88.", "The resistivity times λ is 17.5 × 10⁻¹⁶ Ω m² along c, 18.4 along a and 75.1 along b, with a harmonic mean of 24.0.", "The mean plasma frequency is 1.85 eV for the majority spin and 2.21 eV for the minority spin, which add in squares. In these sums the two spins have 0.27 and 0.22 states per eV and atom, with root-mean-square velocities of 3.21 and 4.25 × 10⁵ m/s. With one relaxation time, the current's spin polarisation is 17%, in favour of the minority spin."]}, "run_times": {"this_property": ["r²SCAN single point with band energies, 8 runs (10 atoms, 400 k-points, spin-polarised): from 25 s (bands at 68 k-points) to 47 s (bands at 190 k-points) on 16 vCPUs, summing to 5.2 min.", "BoltzTraP2, band interpolation and Boltzmann transport, 4 runs (10 atoms, 11 bands): from 4 s (68 irreducible k-points) to 12 s (1,130 irreducible k-points) on 4 vCPUs (AMD EPYC), summing to 27 s.", "Together these used 86 vCPU-minutes."]}}